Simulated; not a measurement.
{"material": "amorphous Ge₅₈Si₄₂ oxide", "nominal_atomic_percent": {"Ge": 19.33, "O": 66.67, "Si": 14.0}, "how_its_cells_were_made": "The learned potential PET-MAD-S 1.6 cooled 6 melts of about 100 atoms (starting temperature 3900 to 4400 K) at 85 to 96 K/ps, with its pressure corrected to DFT's, to 45% of their starting temperature, and then to 300 K in a few ps. VASP, in r²SCAN+rVV10 without spin, then relaxed each glass's atoms and volume at 0 K. Springs kept the hot anions from pairing. So fast a quench leaves more disorder than a real glass has, and the composition may really crystallise or unmix.", "cell": "Number 5 of 6. One cell's values scatter about the glass's.", "atoms_in_the_cell": {"Ge": 19, "O": 66, "Si": 14}, "structure": {"method": "A learned potential's quench, last relaxed in r²SCAN+rVV10 by our DFT code.", "cubic_cell_side_angstrom": 11.601, "positions_angstrom": {"Ge": [[3.99, 4.04, 7.28], [3.32, 9.45, 4.92], [10.34, 3.41, 8.06], [6.42, 8.11, 0.85], [9.53, 3.85, 10.89], [1.64, 11.44, 9.98], [6.06, 11.37, 0.81], [11.13, 0.37, 7.77], [10.95, 6.63, 3.69], [9.32, 2.48, 4.13], [7.14, 11.6, 6.1], [4.54, 0.22, 9.68], [8.51, 7.17, 5.65], [3.59, 3.57, 10.59], [7.66, 3.04, 6.46], [6.57, 2.18, 10.69], [2.22, 6.04, 0.23], [3.63, 7.72, 2.34], [6.33, 5.62, 7.47]], "O": [[5.9, 1.27, 9.31], [0.17, 8.16, 3.82], [4.74, 11.2, 11.3], [1.01, 3.26, 1.98], [11.03, 10.69, 4.16], [5.48, 0.4, 2.32], [9.01, 5.11, 0.36], [2.73, 6.29, 1.89], [9.9, 6.29, 5.06], [10.38, 1.72, 8.6], [10.46, 8.64, 8.86], [0.54, 9.5, 0.71], [7.17, 1.0, 0.25], [10.86, 2.95, 0.03], [0.7, 11.0, 8.6], [6.24, 3.82, 7.2], [7.07, 6.22, 8.94], [3.53, 5.27, 10.97], [7.96, 8.05, 4.27], [9.12, 0.94, 3.38], [3.73, 3.4, 8.87], [6.25, 9.91, 3.69], [3.26, 3.35, 6.0], [11.11, 8.91, 6.22], [8.84, 10.01, 2.82], [8.73, 8.28, 6.98], [10.24, 6.66, 2.12], [5.1, 2.97, 11.31], [3.07, 9.06, 1.36], [10.2, 2.17, 5.6], [0.43, 0.28, 11.15], [3.4, 7.96, 4.04], [8.88, 3.97, 7.28], [1.68, 9.84, 5.27], [7.89, 7.3, 1.23], [7.19, 6.11, 6.05], [2.43, 10.0, 10.55], [4.59, 5.72, 7.47], [10.26, 3.57, 3.16], [2.06, 2.92, 11.21], [6.82, 9.81, 0.9], [4.27, 10.55, 8.54], [3.84, 10.84, 4.02], [8.26, 10.58, 5.23], [5.76, 8.33, 8.34], [10.34, 4.45, 9.45], [7.8, 3.14, 4.71], [8.03, 8.6, 9.84], [9.95, 10.11, 10.99], [1.89, 7.56, 11.09], [0.87, 2.85, 4.51], [5.94, 0.58, 4.96], [0.16, 3.61, 7.04], [5.84, 7.64, 10.87], [2.95, 0.97, 9.69], [0.61, 0.99, 6.52], [10.64, 11.45, 1.62], [9.98, 7.46, 11.2], [4.33, 9.19, 6.31], [5.33, 7.53, 2.06], [0.74, 5.13, 0.16], [7.76, 1.37, 6.95], [6.51, 10.51, 7.27], [8.03, 3.09, 10.33], [0.52, 5.34, 3.66], [9.84, 10.81, 7.46]], "Si": [[0.2, 2.43, 5.9], [10.04, 9.18, 7.39], [0.75, 3.51, 0.4], [9.61, 8.7, 10.24], [7.81, 9.62, 3.99], [5.19, 9.64, 7.59], [9.95, 11.18, 3.04], [9.3, 6.63, 0.82], [11.16, 10.73, 0.3], [6.7, 7.72, 9.5], [5.36, 11.28, 3.74], [0.19, 9.42, 4.84], [0.29, 3.78, 3.32], [1.99, 9.03, 0.15]]}}, "density": {"method": "The volume that VASP's r²SCAN+rVV10 gave after the learned potential's quench.", "known_error": "It was 4% from the measured density (root mean square) in 45 oxide glasses and dense films.", "g_per_cm3": 3.01}, "thermal_conductivity": {"method": "Calculated by the harmonic theory of Allen and Feldman, in r²SCAN+rVV10 without spin, by our plane-wave PAW DFT code. That relaxed the cell's atoms again at its volume, to 0.003 eV/Å, and found its force constants by perturbation theory, at 500 eV and Γ. They were interpolated to 4×4×4 wavevectors, with the long-ranged forces of the Born charges. A mode's diffusivity sums its couplings to the others by the heat flux, and we gave that sum's delta function a Gaussian's standard deviation of 1.3 meV, which is four spacings of the lower half of the modes. The modes have Bose–Einstein statistics, and the structure is frozen at every temperature. Anharmonicity, the long free paths of sound waves, any electrons' heat and a film's interfaces are left out.", "known_error": "It usually reads low, and it failed its check on films. For about 55 bulk oxide glasses at room temperature, it gave a median 0.8 of the measured value, and 0.65 to 1.1 for eight in ten. About a quarter of those were measured as diffusivities, which we multiplied by our own heat capacities. For 19 oxide and nitride films the median was 0.8 too, but that range was 0.5 to 1.6, and it predicted the changes between one laboratory's films no better than assuming none. In–Zn and In–Ga–Zn oxides read 0.45 to 0.75, and no oxide of Hf or Zr could be checked. Other temperatures are nearly unchecked, and the cold values can be much lower still, as Si₃N₄'s was at 100 K.", "cautions": ["Some of these results are doubtful; see the notes after them."], "at_300_k_w_per_m_k": 0.593, "along_x_y_and_z_at_300_k_w_per_m_k": [0.571, 0.52, 0.689], "by_temperature_w_per_m_k": {"100 K": 0.366, "150 K": 0.465, "200 K": 0.524, "250 K": 0.564, "300 K": 0.593, "400 K": 0.634, "500 K": 0.66, "600 K": 0.677}, "notes_on_the_results": {"cautions": ["In this cell, some interpolated modes away from Γ are imaginary, and are left out."]}}, "dielectric_response": {"method": "Perturbation theory in r²SCAN+rVV10 by our DFT code, on a shifted 2×2×2 mesh, with the ions' part from the harmonic modes at Γ. One soft mode can dominate that part in a cell.", "known_error": "These weren't themselves checked against measurements. In 356 oxide cells both constants were a median 2% above those of a method in VASP, whose static constant erred by about 25% against measured oxides. That one was 1.6 to 1.8 times too high for five of nine films with much La or Zr, and only 0.4 to 0.6 of the four highest measured constants, those of Nb₂O₅, SrTa₂O₆, LaLuO₃ and a bismuth borate.", "electronic_dielectric_constant": 2.38, "static_dielectric_constant": 4.68, "mean_born_charges_e": {"Ge": 3.18, "O": -1.6, "Si": 3.25}}, "run_times": ["r²SCAN+rVV10 relaxation, perturbation theory with a field and Allen–Feldman sums in our DFT code (99 atoms): 653 s on 16 vCPUs (AMD EPYC)."]}